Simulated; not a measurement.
{"property": "capture of carriers at a defect's level", "host": "β-Ga₂O₃", "formula": "Ga2O3", "space_group": "C2/m", "defect": "In on a site of Ga next to a vacancy of O", "symbol": "In_Ga–v_O", "level": "(+2/+1)", "lies_on": "site 1 of Ga's 2 kinds (4 O at a mean 1.84 Å in the crystal) and site 1 of O's 3 kinds (3 Ga at a mean 1.91 Å in the crystal)", "method": "Every value is calculated by DFT, and not measured, in our plane-wave PAW DFT code. Each is under its method's name: the screened hybrid HSE06; DD-r²SCAN, which is r²SCAN with a share of 1/ε∞ = 0.265 of unscreened exact exchange; the middle-range hybrid HISS; or plain r²SCAN, whose gap is too narrow. The cell has 170 sites, on r²SCAN's lattice, with one mean-value k-point and smooth cutoffs centred on 510 eV (HSE06 and HISS) and 540 eV (DD-r²SCAN and r²SCAN). Each charge's start came from a search of many sites, shapes and spins in r²SCAN and HSE06, on an earlier build. HSE06 relaxed those starts. To find two states that a downhill path joins, one charge's structure is then given the other charge and relaxed. Each method relaxed both states at those spins, and followed each along the line through the minima, with closed shells kept unpolarised. Lower electronic states were searched for at both minima's structures, and not at the other points. The points take a looser SCF tolerance than the default, which moved a test's energy by under 0.2 meV. Where the carrier leaves its orbital on the defect, the difference of the two curves is extended as a straight line. Levels have Kumagai and Oba's correction (Phys. Rev. B 89, 195205), and count from that method's own band edges. The ions beyond the cell are added, as a second vibration that a point charge displaces, to the relaxation energies, Huang–Rhys factors, light, barriers and cross-sections. Cross-sections follow Alkauskas, Yan and Van de Walle (Phys. Rev. B 90, 075202), on each method's anharmonic curves. All take HSE06's electron–phonon coupling with the bands within 26 meV of the edge, uncorrected for the cell's charge, and a point charge's Sommerfeld factor at HSE06's harmonic mean mass. That analysis is by our own code. There is no spin–orbit coupling, dispersion term, vibrational entropy or narrowing of the gap by vibrations.", "lab_check": {"result": "This kind missed most of the marks that were set before it was compared with measurements. Only its levels passed. The figures are HSE06's, mostly for Si, Ge and GaN, and no gate oxide or silicon nitride was checked.", "levels": "Passed in HSE06 and DD-r²SCAN, and missed in the other two. 55 of 57 were found, and missed by 0.13 eV on average (10% of the gap), and by up to 0.67. DD-r²SCAN's missed by 0.13, HISS's by 0.18 and r²SCAN's by 0.28. Differences within a host missed by 0.14 eV, which is 90% of their mean size, though those over 0.2 eV had the right sign in 93% of pairs. The only three in oxides (Ga₂O₃ and ZnO) were all about 0.4 eV too shallow (34 to 71% of their depth). HSE06's gaps of GaN and AlN are 8% too narrow, and the other hybrids' 5 to 16% too wide. Oxides' gaps may be further off.", "relaxation_energies": "Missed. 20 were too large by 0.17 eV on average (53% of the measured mean), as an offset and not a factor, and the other hybrids' were larger still. In GaN about 0.07 eV of that comes from how the measured ones are defined. Changes within a host were good to 28%, and those over 0.1 eV had the right sign in 96% of pairs. Ten phonon energies were 37% too low, largely as they leave out the ions beyond the cell.", "light": "Missed. All 16 energies were too low, by 0.45 eV on average (17%; DD-r²SCAN's missed by 12% and HISS's by 11%) and by up to 1.3 in ZnO, though changes over 0.2 eV within a host all had the right sign. Ten widths in GaN were within 11% on average, but their order was unreliable.", "cross_sections": "Missed badly. 30 of 44 got a value. The 16 that release under three times their relaxation energy were off by a median factor of 10, and by up to 10⁵. The other 14 were off by a median factor of about 6,000, and by up to 10¹⁰ or more, nearly all too low, as were all 7 at attractive centres.", "barriers": "Missed. The cross-sections' own had a value for only 11, which missed by 0.02 eV on average, or as much as their size. Of the 16 classical barriers on the curves, 8 were under 0.1 eV, and the rest were 0.12 to 2.3 eV. So a high barrier or a small cross-section here doesn't show that the real capture is slow."}, "known_error": "A random sample, of 69 levels of 25 defects, was repeated in HSE06 in a cell about twice as large, at one k-point. In gaps over 2 eV the levels moved by 0.3% of the gap on average, the relaxation energies by 1.5% of their mean and the barriers by 5% of theirs. In narrower gaps those were 1.3%, 7% and 27%, the last mostly in a few cases. Cross-sections typically moved under twofold, but at worst by over 10⁵ (in Ge). By the later, fuller set of those repeats, about one in nine distances between the minima, and one in seven Huang–Rhys factors, moved by 10% or more. Searching 26 crossings in all coordinates changed their barriers by about 20% of their mean, and lowered 5 by over 0.1 eV. In a small cell, VASP's HSE06 repeated 172 sums of the two relaxation energies to 0.3% of their mean in the wider gaps, and to 0.5% in the narrower. In one more it ended in another electronic state, and was 55% higher. A barrier that rests on an extended curve is rough. Searching 61 defects again, with three times the random moves, found a lower state at 7 of their 183 stable charges (4%).", "definitions": "Q is the mass-weighted distance along the straight line from the higher charge's minimum (x = 0) to the lower's (x = 1). A charge's relaxation energy is its energy at the other's structure above its own minimum. Its phonon energy is from the cell's curvature along Q about that minimum, and its Huang–Rhys factor counts the phonons in its relaxation. A barrier on the curves is the least classical energy at which the two states meet, with the carrier at its band's edge. Tunnelling or a crossing off the line can make a real activation energy far lower, and a repulsive centre's field adds to it. Marcus's is (released − λ)²/4λ, for the mean relaxation energy λ, where the two are within twofold. A capture is inverted if it releases more than the final charge's relaxation energy. Light's energies are vertical ones, between the level and that band's edge. They're given where they lie in the gap and both charges keep the carrier on the defect, and don't show that it glows. A width is at half height, for a Gaussian. It takes one vibration along the line for all those in the cell, and so is narrower than they would give wherever soft and stiff ones both take part. A cross-section is for direct capture by many phonons alone, into one final structure, and is the coefficient over √(3kT/m), with the density-of-states mass. It leaves out capture through excited or hydrogen-like states, other vibrations, Auger capture and light, so a real one can be far larger. The carrier is taken to be in its band, though many oxides trap holes by themselves. A host's atom between the sites, with an empty site beside it, has sometimes just swung aside by about 1 Å, with its bonds whole. A small v is a vacancy.", "notes_with_values_in_HSE06_unless_they_name_another_method": ["In this host HSE06 traps a hole with no defect, about 0.24 eV from its band's edge. So a defect binds one only by as much as its level is deeper than that.", "Some of these results are doubtful; see the notes after them."], "band_gap_eV": {"HSE06": 4.21, "DD-r²SCAN": 5.54, "HISS": 5.39, "r²SCAN": 3.02}, "level_above_valence_band_eV": {"HSE06": 2.48, "DD-r²SCAN": 3.22, "HISS": 3.25, "r²SCAN": 1.49}, "distance_between_the_minima_u½Å": {"HSE06": 15.3, "DD-r²SCAN": 14.99, "HISS": 14.77, "r²SCAN": 15.68}, "longest_move_of_an_atom_Å": {"HSE06": 1.36, "DD-r²SCAN": 1.33, "HISS": 1.31, "r²SCAN": 1.39}, "part_of_each_relaxation_energy_from_ions_beyond_the_cell_eV": 0.3, "states": [{"charge": 2, "net_spin_μB": 0, "structure_in_HSE06": "One In lies between the sites, with 6 O at 1.98 to 2.45 Å. A 4-fold site of Ga is empty, 1.08 Å from the In. A 3-fold site of O is empty, 2.90 Å from the In. The two empty sites are 1.83 Å apart.", "relaxation_energy_eV": {"HSE06": 1.63, "DD-r²SCAN": 1.79, "HISS": 1.85, "r²SCAN": 1.39}, "phonon_energy_meV": {"HSE06": 19, "DD-r²SCAN": 19, "HISS": 18, "r²SCAN": 19}, "Huang_Rhys_factor": {"HSE06": 75.0, "DD-r²SCAN": 83.0, "HISS": 88.0, "r²SCAN": 61.0}}, {"charge": 1, "net_spin_μB": 1, "structure_in_HSE06": "One In lies 0.31 Å from a 4-fold site of Ga, with 3 O at 2.05 to 2.07 Å. A 3-fold site of O is empty, 1.54 Å from the In.", "relaxation_is_a_rough_one_from_an_extended_curve_in": "HSE06, DD-r²SCAN, HISS and r²SCAN", "relaxation_energy_eV": {"HSE06": 2.5, "DD-r²SCAN": 2.46, "HISS": 2.55, "r²SCAN": 2.35}, "phonon_energy_meV": {"HSE06": 18, "DD-r²SCAN": 18, "HISS": 18, "r²SCAN": 18}, "Huang_Rhys_factor": {"HSE06": 130.0, "DD-r²SCAN": 120.0, "HISS": 130.0, "r²SCAN": 120.0}}], "electron_capture": {"reaction": "In_Ga–v_O(+2) + e⁻ → In_Ga–v_O(+1)", "centre": "attractive", "energy_released_eV": {"HSE06": 1.72, "DD-r²SCAN": 2.32, "HISS": 2.14, "r²SCAN": 1.53}, "barrier_rests_on_an_extended_curve_in": "HSE06, DD-r²SCAN, HISS and r²SCAN", "barrier_on_the_curves_eV": {"DD-r²SCAN": 0.01, "HISS": 0.07}, "Marcus's_barrier_eV": {"HSE06": 0.01, "DD-r²SCAN": 0.0, "HISS": 0.0, "r²SCAN": 0.02}, "absorbed_light_that_frees_the_carrier_eV": {"HSE06": 3.35, "DD-r²SCAN": 4.11, "HISS": 3.99, "r²SCAN": 2.92}, "doubts_on_the_cross_section": "An attractive centre often captures much faster through its hydrogen-like states. A value over 1.6e-13 cm² passes what s-wave scattering allows at 300 K, so it only shows that the capture is very fast.", "direct_multiphonon_cross_section_at_300_K_cm²": {"HSE06": 1.9e-15, "DD-r²SCAN": 1.2e-11, "HISS": 1.5e-12, "r²SCAN": 1.3e-16}, "its_range_among_the_hybrids_in_decades": 3.8, "in_HSE06": {"coupling_eV_per_u½Å": 0.052, "coupling_taken_at": "In_Ga–v_O(+1)", "Sommerfeld_factor_at_300_K": 15.0, "coefficient_at_300_K_cm³_per_s": 4.3e-08, "cross_section_cm²": {"150 K": 2.9e-18, "450 K": 1.8e-14}, "its_activation_energy_near_300_K_eV": 0.17}}, "hole_capture": {"reaction": "In_Ga–v_O(+1) + h⁺ → In_Ga–v_O(+2)", "centre": "repulsive", "energy_released_eV": {"HSE06": 2.48, "DD-r²SCAN": 3.22, "HISS": 3.25, "r²SCAN": 1.49}, "barrier_on_the_curves_eV": {"r²SCAN": 0.01}, "Marcus's_barrier_eV": {"HSE06": 0.02, "DD-r²SCAN": 0.14, "HISS": 0.12, "r²SCAN": 0.02}, "emitted_light_eV": {"HSE06": 0.85, "DD-r²SCAN": 1.44, "HISS": 1.4, "r²SCAN": 0.1}, "its_width_at_0_K_eV": {"HSE06": 0.41, "DD-r²SCAN": 0.42, "HISS": 0.42}, "doubts_on_the_cross_section": "In HSE06, DD-r²SCAN and HISS the curves cross close to the minimum at which the coupling was taken, where a coupling that is linear in the move vanishes, so the cross-section may be off tenfold or more, mostly by being too small. A point charge overstates the repulsion of so heavy or weakly screened a carrier.", "direct_multiphonon_cross_section_at_300_K_cm²": {"HSE06": 2.2e-24, "DD-r²SCAN": "under 1e-24", "HISS": "under 1e-24"}, "in_HSE06": {"coupling_eV_per_u½Å": 0.0052, "coupling_taken_at": "In_Ga–v_O(+1)", "Sommerfeld_factor_at_300_K": 1.4e-05, "coefficient_at_300_K_cm³_per_s": 1.3e-17, "cross_section_cm²": {"150 K": "under 1e-24", "450 K": 4e-23}, "its_activation_energy_near_300_K_eV": 0.19}}, "agreement_between_methods": {"the_level_lies": {"in the gap's upper half": "HSE06, DD-r²SCAN and HISS", "in the gap's lower half": "r²SCAN"}, "the_lower_barrier_on_the_curves_is": {"the electron's": "HSE06, DD-r²SCAN and HISS", "the hole's": "r²SCAN"}, "the_electron's_capture_is": {"not inverted": "HSE06, DD-r²SCAN, HISS and r²SCAN"}, "the_hole's_capture_is": {"inverted": "HSE06, DD-r²SCAN, HISS and r²SCAN"}, "range_of_λ_among_the_hybrids_as_percent_of_its_mean": 6}, "atoms_in_HSE06": {"orbital_that_takes_the_carrier": "By Löwdin's projections at x = 0.5 and one k-point, which can make like atoms differ, it has 30% on In1 (mostly p), 9% on Ga1 (mostly p) and 9% on Ga2 (mostly p), and 8% on the half of the atoms that is furthest from the defect.", "bonds_and_near_distances_that_change_most_Å_from_+2_to_+1": ["O5–In1 2.416 → 3.686", "O4–In1 2.410 → 3.675", "O6–In1 2.449 → 3.699", "Ga2–In1 4.495 → 3.302", "Ga1–In1 4.478 → 3.311", "Ga6–O5 2.133 → 2.008", "Ga4–O4 2.061 → 1.937", "Ga5–O6 2.066 → 1.944", "Ga1–Ga2 3.429 → 3.361"], "shortest_distances_between_a_vacancy's_neighbours_Å": ["Ga–Ga 3.43 → 3.36 (3.04 in the perfect crystal)", "Ga–In 4.48 → 3.31 (3.30 in the perfect crystal)", "Ga–In 4.50 → 3.30 (3.30 in the perfect crystal)"], "columns": "atom | place at x = 0, in Å from the defect's middle | move to x = 1, in Å | moments at x = 0 and 1, in μB | Bader charges likewise", "nearest_atoms": ["In1 | 0.45 0.00 1.25 | -0.60 0.01 -1.22 | 0.00 0.42 | 1.95 1.41", "O1 | 1.13 -1.66 0.40 | -0.10 0.07 0.16 | 0.00 0.06 | -1.31 -1.30", "O2 | 1.12 1.66 0.41 | -0.09 -0.07 0.17 | 0.00 0.06 | -1.31 -1.30", "O3 | -1.48 0.01 1.74 | 0.09 0.00 -0.06 | 0.00 0.03 | -1.32 -1.32", "Ga1 | -0.01 -1.71 -2.87 | -0.03 0.03 0.04 | 0.00 0.07 | 2.01 1.95", "Ga2 | -0.04 1.72 -2.88 | 0.00 -0.04 0.06 | 0.00 0.07 | 2.01 1.95", "O4 | 0.44 -1.42 3.20 | -0.03 -0.10 0.12 | 0.00 0.00 | -1.34 -1.34", "O5 | 2.65 0.00 2.24 | 0.10 0.00 0.06 | 0.00 0.00 | -1.36 -1.34", "O6 | 0.45 1.44 3.23 | -0.03 0.10 0.12 | 0.00 0.00 | -1.34 -1.34", "O7 | 0.09 -0.01 -3.95 | 0.01 0.01 -0.01 | 0.00 0.02 | -1.34 -1.34", "Ga3 | 1.55 0.00 3.75 | -0.14 0.00 -0.18 | 0.00 0.00 | 1.94 1.98", "Ga4 | -1.61 -1.49 3.07 | 0.12 -0.01 -0.06 | 0.00 0.00 | 2.04 2.05", "Ga5 | -1.60 1.52 3.06 | 0.12 0.00 -0.04 | 0.00 0.00 | 2.04 2.05", "Ga6 | 4.67 -0.01 2.93 | -0.03 0.00 0.05 | 0.00 0.00 | 2.05 2.05"]}, "curves_in_HSE06": {"columns": "x | Q in u½Å | the cell's energy in eV above its own minimum, of In_Ga–v_O(+2) | of In_Ga–v_O(+1). Brackets mark a point that the curve leaves out, as one charge's electrons are changing their state there or before it, and a dash one that wasn't obtained.", "points": ["-0.39 | -5.98 | 2.645 | (4.329)", "-0.31 | -4.69 | 1.439 | (3.122)", "-0.22 | -3.32 | 0.634 | (2.308)", "-0.14 | -2.16 | 0.240 | (1.901)", "0.00 | 0.00 | 0.000 | (1.615)", "0.10 | 1.53 | 0.077 | (1.628)", "0.20 | 3.06 | 0.250 | (1.692)", "0.30 | 4.59 | 0.444 | (1.710)", "0.40 | 6.12 | 0.609 | 1.616", "0.50 | 7.65 | 0.720 | 1.392", "0.60 | 9.18 | 0.783 | 1.063", "0.70 | 10.71 | 0.828 | 0.687", "0.80 | 12.24 | 0.903 | 0.339", "0.90 | 13.77 | 1.058 | 0.091", "1.00 | 15.30 | 1.334 | 0.000", "1.13 | 17.22 | 1.885 | 0.155", "1.25 | 19.08 | 2.635 | 0.595", "1.38 | 21.13 | 3.675 | 1.377", "1.53 | 23.48 | 5.051 | 2.558"]}, "host_crystal": {"primitive_cell_Å": ["0.0000 3.0398 0.0000", "-1.3888 0.0000 5.6410", "6.1283 -1.5199 0.0022"], "supercell_matrix": [[-2, -2, -1], [-4, 1, 0], [1, -1, -2]], "nearest_image_Å": 12.6, "means_over_directions_in_r²SCAN": {"optical_permittivity": 3.78, "static_permittivity": 11.0, "mean_longitudinal_optical_phonon_meV": 80}, "masses_of_one_band_and_valley_in_HSE06": {"electron": {"density_of_states": 0.27, "harmonic_mean": 0.27}, "hole": {"density_of_states": 3.7, "harmonic_mean": 3.6}}}, "notes_on_the_results": {"notes_with_values_in_HSE06_unless_they_name_another_method": ["This In_Ga–v_O(+2) lies 0.62 eV above the lowest that was found at that charge, which lies on site 2 of Ga's 2 kinds (6 O at a mean 2.00 Å in the crystal) and site 2 of O's 3 kinds (4 Ga at a mean 2.01 Å in the crystal). The level between the two charges' lowest states, which needs a change of site, is at 3.10 eV from the valence band's edge.", "In In_Ga–v_O(+2), In has left its site.", "In_Ga–v_O(+1) is never the lowest charge (a negative U), by at least 0.50 eV: +2 and 0 are equal at 2.61 eV from the valence band's edge, though their lowest states and its own aren't all on one kind of site.", "In the search for starts this pair at +2 lay above its separated parts at every Fermi level, so there it isn't bound, and would last only while they can't move.", "In HSE06, DD-r²SCAN, HISS and r²SCAN an atom moves by over 0.6 Å, so one straight vibration describes the change only roughly."]}, "run_times": ["HSE06 relaxation and search for lower electronic states in our DFT code, 4 runs (169 atoms): 23 to 28 s each on one H100.", "HSE06 in our DFT code: both charges' relaxations, the points of both curves, and the searches for lower electronic states (169 atoms): 235 s on one H100.", "HSE06 relaxation of the perfect supercell, and band edges in the primitive cell, in our DFT code (170 atoms): 19 s on one H200.", "HSE06 electron–phonon couplings with the band edges in our DFT code (169 atoms): 119 s on one H100.", "DD-r²SCAN in our DFT code: both charges' relaxations, the points of both curves, and the searches for lower electronic states (169 atoms): 321 s on one H100.", "DD-r²SCAN relaxation of the perfect supercell, and band edges in the primitive cell, in our DFT code (170 atoms): 17 s on one H200.", "HISS in our DFT code: both charges' relaxations, the points of both curves, and the searches for lower electronic states (169 atoms): 293 s on one H100.", "HISS relaxation of the perfect supercell, and band edges in the primitive cell, in our DFT code (170 atoms): 51 s on one H200.", "r²SCAN in our DFT code: both charges' relaxations, the points of both curves, and the searches for lower electronic states (169 atoms): 1,260 s on 32 vCPUs (AMD EPYC 9755).", "r²SCAN relaxation of the perfect supercell, and band edges in the primitive cell, in our DFT code (170 atoms): 20 s on 32 vCPUs (AMD EPYC)."]}